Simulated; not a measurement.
{"formula": "Sr3Te4O11", "space_group": "P-1", "property": "Seebeck coefficient against doping and temperature", "of": {"carriers": "electrons"}, "method": {"name": "Boltzmann equation at a constant relaxation time, on r²SCAN's bands with spin–orbit coupling", "program": "The DFT code and BoltzTraP2 26.3.1", "known_error": "In our only tests with gaps over 1 eV in r²SCAN, on three oxides and TiCoSb, whose gaps reach 2.2 eV, it fell short of all 14 measured coefficients, typically by a third. Our checks add no k-points between the lines that a note describes, so a value can occasionally be off by several times what they show, above all where many bands cross near an edge, as in a supercell."}, "notes": ["Each mass is that of one parabolic band with as many electrons and the same conductivity or Seebeck coefficient.", "The values without an axis are for grains of all orientations side by side. In so low a symmetry the axes are the conductivity's principal ones, which are found anew at each doping and temperature.", "While one sign of carrier conducts, the coefficient depends on how the relaxation time changes with energy, and not on its length. The second set of values has scattering in proportion to the density of states, which in doped crystals missed measurements by more, nearly always falling short, and sometimes had the wrong sign.", "The highest power factor is sought among the dopings of 10¹⁷ to 10²¹ per cm³ that give the coefficient the carriers' own sign, and leave the Fermi level within 0.5 eV of the gap.", "Doping only moves the Fermi level in the static crystal's bands, which is crude at 10²¹ per cm³. Phonon drag and polarons are left out, and whether the crystal can be so doped or so heated isn't calculated.", "The remaining notes are on the crystal's structure and ground state.", "A measured crystal that otherwise matches it is reported with a distortion to a lower symmetry, which the calculated one lacks.", "The gap in r²SCAN is typically 20 to 30% too narrow, by our tests."], "values": {"net_doping_per_cm3": [1e+18, 1e+19, 1e+20, 1e+21], "seebeck_coefficient_microvolt_per_K": {"300 K": [-616, -418, -223, -48], "600 K": [-674, -476, -277, -75], "900 K": [-703, -505, -306, -105]}, "seebeck_coefficient_with_scattering_by_density_of_states_microvolt_per_K": {"300 K": [-569, -371, -177, -21], "600 K": [-642, -444, -246, -60], "900 K": [-682, -484, -286, -93]}, "seebeck_coefficient_by_axis_microvolt_per_K": {"best conducting": {"300 K": [-615, -417, -222, -42], "600 K": [-671, -472, -274, -72], "900 K": [-702, -503, -305, -106]}, "second": {"300 K": [-611, -413, -218, -46], "600 K": [-668, -470, -272, -69], "900 K": [-696, -497, -298, -95]}, "third": {"300 K": [-657, -460, -276, -84], "600 K": [-719, -521, -322, -106], "900 K": [-741, -543, -343, -134]}}, "conductivity_over_relaxation_time_1e18_per_ohm_m_s": {"300 K": [0.014, 0.14, 1.3, 8.3], "600 K": [0.009, 0.089, 0.86, 5.9], "900 K": [0.0064, 0.064, 0.62, 4.6]}, "conductivity_over_relaxation_time_by_axis_1e18_per_ohm_m_s": {"best conducting": {"300 K": [0.021, 0.21, 2.0, 13], "600 K": [0.014, 0.14, 1.3, 8.8], "900 K": [0.0097, 0.097, 0.94, 6.9]}, "second": {"300 K": [0.017, 0.17, 1.6, 9.8], "600 K": [0.011, 0.11, 1.0, 7.0], "900 K": [0.0076, 0.076, 0.73, 5.3]}, "third": {"300 K": [0.0024, 0.024, 0.23, 2.6], "600 K": [0.0023, 0.023, 0.23, 2.0], "900 K": [0.002, 0.02, 0.2, 1.7]}}, "fermi_level_above_the_conduction_band_bottom_eV": {"300 K": [-0.13, -0.07, 0.0, 0.1], "600 K": [-0.31, -0.19, -0.07, 0.08], "900 K": [-0.52, -0.34, -0.15, 0.06]}, "conductivity_mass_in_electron_masses": {"300 K": [2.1, 2.1, 2.2, 3.4], "600 K": [3.1, 3.2, 3.3, 4.7], "900 K": [4.4, 4.4, 4.5, 6.1]}, "seebeck_mass_in_electron_masses": {"300 K": [2.6, 2.6, 2.5, 1.6], "600 K": [2.0, 2.0, 2.0, 1.3], "900 K": [1.7, 1.7, 1.7, 1.3]}, "highest_power_factor_over_relaxation_time_1e10_W_per_m_K2_s": {"300 K": 7.0, "600 K": 8.0, "900 K": 7.8}, "doping_at_that_power_factor_per_cm3": {"300 K": 2e+20, "600 K": 3e+20, "900 K": 4e+20}, "seebeck_coefficient_at_that_power_factor_microvolt_per_K": {"300 K": -174, "600 K": -194, "900 K": -196}, "gap_of_these_bands_eV": 3.6}, "structure": {"cell": {"a": 7.538, "b": 9.309, "c": 9.587, "alpha": 97.95, "beta": 109.67, "gamma": 101.83}, "sites": [["Sr", "2i", 0.1367, 0.4201, 0.1778], ["Sr", "2i", 0.2956, 0.5413, 0.6155], ["Sr", "2i", 0.3093, 0.0316, 0.1189], ["Te", "2i", 0.0139, 0.7521, 0.2736], ["Te", "2i", 0.0769, 0.8592, 0.7005], ["Te", "2i", 0.4596, 0.196, 0.547], ["Te", "2i", 0.4966, 0.6899, 0.0393], ["O", "2i", 0.0084, 0.9363, 0.8595], ["O", "2i", 0.0261, 0.649, 0.0989], ["O", "2i", 0.0474, 0.605, 0.3857], ["O", "2i", 0.1679, 0.2853, 0.4055], ["O", "2i", 0.1989, 0.7254, 0.7984], ["O", "2i", 0.2976, 0.3592, 0.8088], ["O", "2i", 0.3085, 0.8617, 0.3331], ["O", "2i", 0.3968, 0.3185, 0.1101], ["O", "2i", 0.4296, 0.1014, 0.8945], ["O", "2i", 0.4396, 0.597, 0.3732], ["O", "2i", 0.4795, 0.8091, 0.6243]], "relaxed_in": "r²SCAN", "starting_structure": "a measured one from the Crystallography Open Database"}, "ground_state": {"method": "r²SCAN", "program": "dft", "energy_above_hull_meV_per_atom": 0, "magnetic_order": "none"}, "notes_on_the_results": {"notes": ["The bands have a gap of 3.60 eV, against a gap of 3.62 eV without spin–orbit coupling.", "Within 0.3 eV of their bottom, the conduction bands have minima at the zone-boundary point k = (0, 0.5, −0.5) (one valley), at the zone-boundary point k = (0.5, 0, 0) (one valley, 0.06 eV higher) and at the zone-boundary point k = (0, 0.5, 0) (one valley, 0.29 eV higher). Here k is in the reciprocal axes of the conventional cell. Valleys with a barrier of under 15 meV between them count as one. Where two bands cross, the interpolation can make the crossing look like a valley.", "The sums count the calculated bands' states within 1.2 eV of the band edges, with BoltzTraP2's limit on the Fermi function's argument (fd._FD_XMAX) set to 60. For the second set, our script finds the mean squared velocity at each energy in bins of 0.005 meV, on up to eight randomly shifted k-meshes.", "BoltzTraP2 interpolated the bands from 561 k-points that symmetry leaves distinct, and misses further points near the edges by about 1 meV. The crystal's lattice planes lie up to 8.9 Å apart, so each k-point near a band edge was put on a line of 12 across the zone, at right angles to those planes. As a check, the sums were repeated with lines of half as many, and with a Fourier series that is smoother from one line to the next, each time with other random shifts. That changes the given tables of Seebeck coefficients and conductivities by 1% or less, with a coefficient's size taken as at least 86 μV/K and at most 500.", "The remaining notes are on the crystal's structure and ground state.", "The crystal's relaxation began in space group P1 with 36 atoms in the primitive cell, and ended within 0.03 Å of the higher symmetry of space group P-1."]}, "run_times": {"this_property": ["r²SCAN+SOC single point with band energies, 3 runs (36 atoms, 18 k-points): from 2.1 min (bands at 37 k-points) to 3.8 min (bands at 87 k-points) on 16 vCPUs (AMD EPYC), summing to 9.3 min.", "r²SCAN+SOC single point with band energies, 4 runs (36 atoms, 18 k-points, bands at 99 k-points): 5.1 to 10 min each on 16 vCPUs (Intel Xeon), summing to 29 min.", "BoltzTraP2, band interpolation and Boltzmann transport, 3 runs (36 atoms, 27 bands): from 19 s (561 irreducible k-points) to 22 s (282 irreducible k-points) on 4 vCPUs (AMD EPYC), summing to 62 s.", "BoltzTraP2, band interpolation and search for valleys (36 atoms, 27 bands, 171 irreducible k-points): 1 s on 4 vCPUs (AMD EPYC).", "Together these used 10 vCPU-hours."]}}